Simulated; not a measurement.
{"formula": "Cu2MnSnS4", "space_group": "I-42m", "property": "magnetocrystalline anisotropy and orbital moments", "method": {"name": "r²SCAN with spin–orbit coupling, in the projected form, by second variation", "program": "dft", "known_error": "On insulators with first-row d³ or high-spin d⁵ ions in our tests, it missed the measured anisotropy by up to 0.35 meV per magnetic atom. On eight of those in the DFT code, second variation missed by up to 0.13 meV, which was half of that crystal's measured value, and gave the wrong sign for one with a tiny anisotropy. r²SCAN has no unique form for spins that can tilt. On 60 random magnets with small cells, in the DFT code but with older PAW data and coarser k-meshes, the spin–orbit part in its multicollinear form, which we trust less, differed from the projected form's by a median of 21%, and had the other sign for 6. In the projected form, second variation came within 10% of self-consistent runs for 56 of the 58 of those that had both."}, "notes": ["These values belong to the calculated collinear order, which may well not be the real one, and another order would have others.", "In the calculated order, spins are opposed in half of the Mn–Mn pairs at 5.48 Å and in half at 6.65 Å. The real crystal's pattern can be another.", "The anisotropy is for 0 K, and includes the dipolar energy. We haven't tested the orbital moments against measurements.", "The remaining notes are on the crystal's structure and ground state.", "r²SCAN can choose the wrong magnetic order, or give one to a crystal that really has none."], "caution": "The crystal's structure or ground state is in some doubt; see the notes after the results.", "values": {"anisotropy_constant_MJ_per_m3": 0.047, "anisotropy_energy_meV_per_magnetic_atom": 0.048, "easy_axis": "[0 0.31 1]", "hard_axis": "[0 1 −0.08]", "direction_is_clear_of_the_known_error": false, "orbital_moments_μB": {"spins along [0 0.31 1]": {"Mn": 0.004}, "spins along a": {"Mn": 0.004}}}, "structure": {"cell": {"a": 5.484, "c": 10.808}, "sites": [["Cu", "4d", 0, 0.5, 0.25], ["Mn", "2a", 0, 0, 0], ["Sn", "2b", 0, 0, 0.5], ["S", "8i", 0.2481, 0.2481, 0.1349]], "relaxed_in": "r²SCAN", "starting_structure": "a calculated one from the Materials Project"}, "measured": ["The measured direction of the moments of its Mn atoms is close to c, tilted from c by 6° to 16°, at 2 K, by neutron diffraction, on a single crystal (Fries et al., Physical Review B, 1997).", "A measured direction is that of the real order, which may not be the calculated one, and can change with temperature."], "ground_state": {"method": "r²SCAN", "program": "dft", "energy_above_hull_meV_per_atom": 7, "magnetic_order": "antiferromagnetic"}, "notes_on_the_results": {"notes": ["Spin–orbit coupling is added to the collinear state by second variation. In r²SCAN the spin moments within atomic spheres are Mn ±4.16 μB. Without spin–orbit coupling, and on a rough k-mesh, the gap is about 0.5 eV.", "The easiest direction comes out as [0 0.31 1]. Spins along a cost 0.048 meV per magnetic atom more, and along [0 1 −0.08], the hardest, 0.077. The barrier between the first two is K = 0.047 MJ/m³. K is less than semilocal functionals usually miss by in an insulator, so which direction is easier isn't settled. The order has less symmetry than the crystal, and this is for the domain whose spins are reversed by the shortest step along b and kept by that along a.", "In meV per magnetic atom, the energy along a less that along [0 0.31 1] is made of +0.060 from spin–orbit coupling in second variation and −0.012 from the dipolar fields between the atoms (without a sample's shape). Half the change in each element's spin–orbit energy is Cu −0.009, Mn +0.024, Sn +0.032, S +0.013. That splits what two elements cause together equally between them, and would add up to the first part if second order were exact.", "Orbital moments are means over a site's atoms, projected on orthogonalised (Löwdin) atomic orbitals, in second variation, and positive where parallel to the atom's spin.", "The dipolar part is summed over the spin density of the run without spin–orbit coupling. It leaves out each atom's field on itself, taking an atom to be all the points that lie nearest to it.", "In its projected form, r²SCAN sees the spin density only along the direction that is being tested, so a tilt of the spins away from that direction has no exchange field.", "The finest k-mesh has 512 points, with a smearing of 0.05 eV. The directions are compared by their free energies at that smearing. The PAW data and the cutoff, of 528 eV, are the defaults of the DFT code.", "The remaining notes are on the crystal's structure and ground state.", "Without a U, the gap in r²SCAN of a compound with moments on an open d shell can be several times too narrow."]}, "run_times": {"this_property": ["r²SCAN single point (16 atoms, 64 k-points, spin-polarised): 34 s on 4 vCPUs (Intel Xeon).", "NumPy and SciPy, dipolar sum over the spin density: 10 s on 4 vCPUs (Intel Xeon).", "r²SCAN single point with force-theorem magnetic anisotropy, continued from the converged state, 2 runs (16 atoms, 64 k-points, spin-polarised): 2.1 min and 8.3 min (512-point k-mesh for the non-self-consistent bands) on 4 vCPUs (Intel Xeon).", "Together these used 45 vCPU-minutes."]}}